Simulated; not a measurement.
{"formula": "Ge4Se3S", "space_group": "Pmn2_1", "property": "thermal expansion", "method": {"name": "harmonic phonons by finite displacements in r²SCAN", "program": "Our DFT code for the forces and phonopy 4.13 for the interpolation, with our own scripts for the force constants and sums", "known_error": "In our tests of r²SCAN, 11 of 136 crystals with a measured structure had an imaginary mode, and in 7 crystals whose lowest mode was at 20i to 73i cm⁻¹, VASP's lay within 9 cm⁻¹ of it."}, "caution": "Some of these results are doubtful; see the notes after them.", "structure": {"cell": {"a": 11.241, "b": 5.733, "c": 5.728}, "sites": [["Ge", "2a", 0, 0.2075, 0], ["Ge", "2a", 0, 0.7789, 0.5245], ["Ge", "4b", 0.2488, 0.7232, 0.0049], ["Se", "2a", 0, 0.2253, 0.4562], ["Se", "4b", 0.2499, 0.2704, 0.9542], ["S", "2a", 0, 0.7882, 0.9498]], "relaxed_in": "r²SCAN", "starting_structure": "a calculated one from the Alexandria database"}, "values": {"mean_linear_expansion_at_300_K_1e-6_per_K": null}, "ground_state": {"method": "r²SCAN", "program": "our DFT code", "energy_above_hull_meV_per_atom": 94, "magnetic_order": "none"}, "notes_on_the_results": {"notes": ["No expansion was calculated, since the quasi-harmonic approximation needs every phonon to be real.", "There are imaginary modes at 4 of the 8 wavevectors that were calculated. The lowest calculated mode is 80i cm⁻¹ at Γ. It has 58% of its kinetic energy on Ge, 22% on Se and 20% on S, and moves the atoms mostly along a. S moves furthest. So the crystal would distort at 0 K, unless zero-point motion prevents it. Heat can make such a structure stable, which harmonic phonons can't show.", "The remaining notes are on the crystal's structure and ground state.", "At its size, the gap in r²SCAN is typically 20 to 40% too narrow, by our tests, and can be under half the real one."]}, "run_times": {"this_property": ["Our DFT code, r²SCAN single point, 95 runs: from 30 s (16 atoms, 64 k-points) to 8.3 min (32 atoms, 32 k-points) on 4 vCPUs, summing to 2.7 h.", "Our DFT code, r²SCAN single point, 24 runs: from 10 s (16 atoms, 64 k-points) to 1.8 min (32 atoms, 32 k-points) on 16 vCPUs, summing to 15 min.", "Our DFT code, r²SCAN DFPT permittivity and Born charges with their ground state (16 atoms, 64 k-points, 512-point k-mesh for the density and further k-points of its own for the field's response): 9.9 min on 16 vCPUs (AMD EPYC).", "phonopy, phonon spectrum and thermal properties from given force constants (16 atoms): 5 s on 4 vCPUs (Intel Xeon).", "phonopy, phonon density of states from given force constants (16 atoms): 5 s on 4 vCPUs (Intel Xeon).", "Together these used 17 vCPU-hours."]}}